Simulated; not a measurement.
{"step": "O–H → H on another O, sought towards the channel's middle, in a cell of charge +1", "site": "one of the stack's own O atoms", "place": "0.8 Å into the amorphous SiO₂ from interface 1, rutile SnO₂(101) under amorphous SiO₂", "stack": "amorphous SiO₂ on rutile SnO₂(101)", "series": ["a proton's hop in amorphous SiO₂, towards the channel's middle, in a stack of amorphous SiO₂ on rutile SnO₂(101), by its depth at interface 1, rutile SnO₂(101) under amorphous SiO₂"], "model": "The clean cell has 270 atoms and is 12.4 × 11.1 Å in the plane. It repeats 13 Å of rutile SnO₂ and 13 Å of amorphous SiO₂, with no vacuum. The periodic stack has 13 Å of rutile SnO₂(101), at its own lattice, and 13 Å of amorphous SiO₂, with two abrupt interfaces and no hydrogen. The glass was melted and quenched between the crystal's faces, with springs to keep the crystal whole, on the learned potential NEP89, and then annealed on the learned potential PET-MAD, while a restraint kept the layers from polarising along the normal. This one was chosen from 8 that r²SCAN relaxed, by their energies, gaps, built-in fields and odd coordinations. r²SCAN aged it by keeping whichever of 210 local disturbances lowered it, and relaxed its atoms and its period. In r²SCAN its highest filled orbital is a tail state, mostly on one O atom. It is one model of many possible local structures. In HSE06 the clean stack has filled states on O up to 0.5 eV over the crystal's valence edge, which can take a hole from a defect.", "method": "Plane-wave PAW DFT in our DFT code, with waves that fade out about a cutoff of 510 eV and end at 561, the one k-point (¼, ¼, ¼) and 0.01 eV of Gaussian smearing. A model of springs sketched routes for this step, with its possible partners and the sides from which they meet. A learned potential followed those, and proposed 3 routes. The meta-GGA r²SCAN took a single point at each one's top, and relaxed the ends of each, with all atoms free in a fixed lattice. It ran a climbing-image nudged elastic band of five inner images on 2 of them, and the one with about the lowest top is given, with a preference for the named bonds and for low ends. The screened hybrid HSE06 then relaxed that route's ends and band again. The values in the double range-separated hybrid HISS are single points on HSE06's structures. A charge's periodic images are removed by this study's own solution of Komsa and Pasquarello's model for layered dielectrics. A band edge is the bulk's in the same functional, lined up by the potential in its layer. Every functional's start, top and end were solved with a search for lower electronic states. This is one step at one site of one model, and another mechanism can be lower. The energies have no vibrations, tunnelling or temperature.", "known_errors": "Against 10 measured activation energies of H₂'s reaction with dangling bonds and of the H's loss, with zero-point terms, HSE06 was 0.35 eV off on average (16% of their size). That missed our marks, but beat predicting no change between like cases. The others' mean misses were: HISS 0.36 eV (17%), r²SCAN 0.39 eV (18%). At the Si and Ge of a channel, its barriers counted from H₂ in the gas were on average 0.33 eV too low (21%), and its energies to free an H atom 0.48 eV too high (18%). Some of the measured barriers count from H₂ dissolved in the oxide, which could move that first error by 0.1 eV (6%) either way. Those are all in Si, SiGe, SiC or SiO₂, and no other material's, passivant's or step's energy was checked. In 162 cases drawn at random, a wider search from another seed found a top over 0.1 eV lower in r²SCAN for 11, by up to 1.05 eV (65% of its barrier). In 124 cases, VASP's r²SCAN barrier on the same structures differed by 0.01 eV on average (0.9%).", "conventions": "The reaction energy is the end's less the start's. Each is this route's own local minimum, with the reactants or the products side by side, and their lowest form can lie well under it. Atoms keep their numbers in the clean stack, but for added ones and the site's own H, which follow those, and z runs across the layers. Each near atom is given in one periodic image, so a bond may cross the cell's edge. An IAO charge is an atom's charge in our DFT code's intrinsic atomic orbitals. This thin cell's gap is wider than the bulk's, so it can hold a carrier on atoms that it would leave in a thick layer.", "bonds_in_HSE06": {"broken": ["O232–H271"], "formed": ["O256–H271"]}, "barrier_eV": {"HSE06": 1.68, "HISS": 1.81, "r²SCAN": 1.66}, "reverse_barrier_eV": {"HSE06": 0.95, "HISS": 1.06, "r²SCAN": 0.93}, "reaction_energy_eV": {"HSE06": 0.73, "HISS": 0.75, "r²SCAN": 0.73}, "agreement_of_the_functionals": {"spread_of_the_barrier": "0.15 eV, or 9% of HSE06's barrier", "all_give_the_reaction_energy_one_sign": true}, "paths": {"HSE06": {"distance_along_it_angstrom": [0.0, 0.58, 1.21, 1.86, 2.36, 2.89, 3.45], "uncorrected_energy_eV": [0.0, 0.07, 0.53, 1.7, 1.24, 0.87, 0.74], "lengths_angstrom": {"O232–H271": [0.97, 0.97, 0.97, 1.31, 1.86, 2.38, 2.78], "O256–H271": [2.99, 2.67, 2.04, 1.21, 1.0, 0.98, 0.98]}}, "r²SCAN": {"distance_along_it_angstrom": [0.0, 0.55, 1.18, 1.84, 2.32, 2.88, 3.34], "uncorrected_energy_eV": [0.0, 0.06, 0.5, 1.68, 1.24, 0.84, 0.74], "lengths_angstrom": {"O232–H271": [0.97, 0.97, 0.98, 1.33, 1.86, 2.42, 2.76], "O256–H271": [2.99, 2.68, 2.05, 1.22, 1.0, 0.98, 0.98]}}}, "hydrogen's_vibrations_in_r²SCAN": {"moving_atoms_with_all_others_held": ["H271"], "harmonic_modes_per_cm": {"start": [402, 1047, 3568], "top": ["1346i", 1393, 1625], "end": [825, 929, 3415]}, "zero_point_energy_to_add_eV": {"barrier": {"H": -0.124, "D": -0.088}, "reverse_barrier": {"H": -0.133, "D": -0.094}, "reaction_energy": {"H": 0.009, "D": 0.007}}}, "rates": {"about": "Estimates as (kT/h) exp(−barrier/kT), with any zero-point term above, and with no entropy or tunnelling. They are for atoms that already lie as at that end, so the supply of a reactant isn't in them. A barrier under 0.15 eV has none, nor has a path with no top between its ends, or an end that is held or that lies over a dip. The isotope ratio is from the harmonic partition functions of the modes above. An error of 0.1 eV is a factor of 18 at 125 °C, and of 6 at 400 °C.", "forward at 125 °C": {"log10_per_second": {"HSE06": -6.8, "HISS": -8.4, "r²SCAN": -6.5}, "spread_in_decades": 1.9, "rate_over_that_with_D_for_every_moving_H": 3.5}, "forward at 400 °C": {"log10_per_second": {"HSE06": 1.5, "HISS": 0.5, "r²SCAN": 1.6}, "spread_in_decades": 1.1, "rate_over_that_with_D_for_every_moving_H": 2.3}, "reverse at 125 °C": {"log10_per_second": {"HSE06": 2.6, "HISS": 1.2, "r²SCAN": 2.8}, "spread_in_decades": 1.6, "rate_over_that_with_D_for_every_moving_H": 3.5}, "reverse at 400 °C": {"log10_per_second": {"HSE06": 7.0, "HISS": 6.2, "r²SCAN": 7.2}, "spread_in_decades": 1.0, "rate_over_that_with_D_for_every_moving_H": 2.3}}, "electrons_in_HSE06": {"gap of rutile SnO₂, eV": 2.86, "start": {"iao_charges": {"H271": 0.44, "O232": -0.79, "O256": -0.88}}, "top": {"iao_charges": {"H271": 0.4, "O232": -0.86, "O256": -0.83}}, "end": {"iao_charges": {"H271": 0.45, "O232": -0.92, "O256": -0.76}}}, "ends_in_HSE06": {"start": [{"atom": "H271", "bonds_angstrom": {"O232": 0.968}}, {"atom": "O232", "bonds_angstrom": {"H271": 0.968, "Si184": 1.709, "Sn47": 2.323}, "bond_angles_degrees": [114.3, 117.7, 127.8]}, {"atom": "O256", "bonds_angstrom": {"Si161": 1.667, "Sn47": 2.067, "Sn49": 2.153}, "bond_angles_degrees": [97.3, 123.4, 128.6]}], "end": [{"atom": "H271", "bonds_angstrom": {"O256": 0.978}}, {"atom": "O232", "bonds_angstrom": {"Si184": 1.634, "Sn47": 1.999}, "bond_angles_degrees": [131.4]}, {"atom": "O256", "bonds_angstrom": {"H271": 0.978, "Si161": 1.755, "Sn47": 2.285, "Sn49": 2.367}, "bond_angles_degrees": [91.9, 98.2, 108.9, 115.0, 120.3, 123.4]}]}, "near_atoms_in_HSE06_angstrom": {"start": {"H271": [-0.6, 1.02, 0.56], "O256": [0.89, -0.98, -1.08], "O232": [-1.34, 0.58, 0.1], "Si161": [0.13, -2.12, -0.13], "Sn47": [-0.8, -0.24, -2.0], "O224": [0.14, -1.59, 1.38], "O204": [-1.37, -1.97, -0.96], "Si184": [-2.8, 0.38, 0.97], "O247": [1.61, 2.48, -0.16], "O117": [0.34, 1.27, -2.73], "O253": [-2.89, -0.89, 1.96], "O252": [0.75, -3.56, -0.25], "Sn49": [2.86, -1.25, -1.9], "O238": [-2.92, 1.65, 1.94], "O135": [3.61, 0.38, -1.18], "O267": [-3.84, 0.13, -0.2], "O118": [-2.44, 0.6, -2.74], "O102": [-0.26, -1.05, -3.79], "O144": [-0.81, 3.65, -1.2], "O203": [3.31, -2.27, -0.27], "O127": [2.18, -3.02, -2.83]}, "top, those over 0.1 Å from the start": {"H271": [0.0, 0.0, 0.0], "O256": [0.68, -0.74, -0.67], "O232": [-1.23, 0.46, 0.02], "Si161": [-0.02, -2.16, -0.04], "Sn47": [-0.91, -0.21, -1.98], "O224": [-0.11, -1.77, 1.5], "O204": [-1.41, -2.05, -1.01], "Si184": [-2.67, 0.32, 0.88], "O253": [-2.87, -0.95, 1.88], "O252": [0.79, -3.47, -0.3], "Sn49": [2.97, -1.27, -1.92], "O238": [-2.88, 1.56, 1.88]}, "end, those over 0.1 Å from the start": {"H271": [1.29, -0.15, -0.24], "O256": [0.96, -0.86, -0.84], "O232": [-1.4, 0.51, -0.06], "Si161": [0.08, -2.15, -0.04], "Sn47": [-0.93, -0.12, -1.89], "O224": [0.08, -1.64, 1.47], "O204": [-1.28, -2.01, -1.0], "Si184": [-2.76, 0.33, 0.83], "O253": [-2.89, -0.96, 1.83], "Sn49": [2.99, -1.32, -1.96], "O238": [-2.94, 1.55, 1.88], "O267": [-3.98, 0.12, -0.22], "O118": [-2.52, 0.61, -2.81], "O102": [-0.25, -1.04, -3.65]}}, "other_routes_in_r²SCAN": ["Its top lies 0.86 eV under the given one's, and in it Si181–O269 also forms."], "run_times": ["r²SCAN relaxation in our DFT code (270 atoms): 78 s on 16 vCPUs (AMD EPYC).", "r²SCAN single point with a search for lower states in our DFT code, 4 runs (270 to 271 atoms): 179 to 498 s each on 16 vCPUs (AMD EPYC, AMD EPYC 9755, Intel Xeon).", "sketches of the reaction's routes from a model of springs: 3 s on 2 vCPUs (AMD EPYC).", "searches for saddles and their ends with a learned potential, and not DFT (271 atoms): 24 s on one shared H100.", "r²SCAN single point in our DFT code, 3 runs (271 atoms): 78 to 175 s each on 16 vCPUs (Intel Xeon).", "r²SCAN relaxation of a reaction's end in our DFT code, 6 runs (271 atoms): 103 to 398 s each on 16 vCPUs (AMD EPYC, Intel Xeon, Intel Xeon 6975P-C).", "r²SCAN elastic band in our DFT code, 2 runs (271 atoms): 1,070 to 1,189 s each on 16 vCPUs (AMD EPYC, AMD EPYC 9755).", "HSE06 relaxation in our DFT code (270 atoms): 419 s on 16 vCPUs (AMD EPYC).", "HSE06 single point with a search for lower states in our DFT code (270 atoms): 41 s on one H200.", "HSE06 relaxation of a reaction's end in our DFT code (271 atoms): 446 s on 16 vCPUs (AMD EPYC).", "HSE06 relaxation of a reaction's end in our DFT code (271 atoms): 15 s on one H100.", "HSE06 elastic band in our DFT code (271 atoms): 1,822 s on 32 vCPUs (AMD EPYC).", "HSE06 single point with a search for lower states in our DFT code, 3 runs (271 atoms): 884 to 1,208 s each on 32 vCPUs (AMD EPYC, Intel Xeon).", "HISS single point with a search for lower states in our DFT code, 3 runs (271 atoms): 896 to 2,954 s each on 32 vCPUs (AMD EPYC, Intel Xeon).", "HISS single point with a search for lower states in our DFT code (270 atoms): 66 s on one H200.", "r²SCAN displacements of hydrogen in our DFT code, 3 runs (271 atoms): 382 to 473 s each on 16 vCPUs (AMD EPYC 9755, Intel Xeon)."]}